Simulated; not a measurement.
{"formula": "Sr2MgSbAs", "space_group": "Cmc2_1", "property": "lattice thermal conductivity", "of": {"temperature_K": 600}, "method": {"name": "the phonons' Boltzmann equation with three-phonon, four-phonon and isotope scattering, and wave-like tunnelling between branches, on forces from r²SCAN+rVV10", "program": "The DFT code, phono3py 4.13 and FourPhonon 1.3, with our own scripts for the force constants", "known_error": "In our test of r²SCAN near 300 K on 44 crystals that are bonded in three dimensions, it lay typically 13% above single crystals' measured values and 50% above polycrystals', and one in ten was off by a factor of 2."}, "notes": ["The crystal is taken as perfectly ordered, and any mixing of its elements on one kind of site, as in a solid solution, would usually lower the conductivity, and greatly if their masses differ widely.", "The conductivity is a mean over directions, for the perfect lattice as it is at 0 K, whether or not that survives to this temperature.", "The force constants were fitted to the forces in 142 randomly displaced supercells, with Born charges found by perturbation theory with r²SCAN.", "The strongest bonds set the cubic forces' share, which says little of a loosely held atom.", "The carriers' medians are weighted by the heat that each mode carries, and that of the free path needn't be the product of the other two. These medians follow whichever modes still carry the heat, so more scattering can raise them.", "Branches are counted from the lowest at each wavevector.", "The phonons' mesh has 810 wavevectors, and a listed mode's share of the heat is that of all its equivalent wavevectors together. The modes nearest Γ also stand for the longer waves that the mesh misses, so their shares, and those of the lowest frequencies, depend on the mesh.", "Tunnelling between branches is in the conductivity, and is left out of the shares of the heat and of the medians.", "An element's sites are numbered in the order in which the structure lists them.", "Wavevectors q are in the reciprocal axes of the conventional cell. After ≡ comes the shortest equivalent one.", "The values leave out spin–orbit coupling.", "The remaining notes are on the crystal's structure and ground state.", "The gap in r²SCAN+rVV10 is typically 20 to 30% too narrow, by our tests."], "structure": {"cell": {"a": 4.555, "b": 17.025, "c": 8.041}, "sites": [["Sr", "4a", 0, 0.0393, 0], ["Sr", "4a", 0, 0.2129, 0.3603], ["Mg", "4a", 0, 0.403, 0.1572], ["Sb", "4a", 0, 0.4332, 0.7966], ["As", "4a", 0, 0.1697, 0.7377]], "relaxed_in": "r²SCAN+rVV10", "starting_structure": "a calculated one from the Open Quantum Materials Database"}, "values": {"conductivity_W_per_m_K": 1.4, "conductivity_by_axis_W_per_m_K": {"a": 1.8, "b": 1.0, "c": 1.3}, "isotopically_pure_conductivity_W_per_m_K": 1.4, "conductivity_in_100_nm_grains_W_per_m_K": 1.1, "conductivity_by_axis_within_one_100_nm_grain_W_per_m_K": {"a": 1.5, "b": 0.77, "c": 1.1}, "frequency_below_which_heat_is_carried_in_100_nm_grains_cm-1": {"50%": 50, "90%": 106}, "percent_of_heat_by_the_lowest_three_branches_in_100_nm_grains": 64, "lattice_thermal_diffusivity_mm2_per_s": 1.1, "isochoric_heat_capacity_MJ_per_m3_K": 1.31, "heat_carriers": {"median_free_path_nm": 14, "median_speed_km_per_s": 1.9, "median_lifetime_ps": 6.3, "percent_of_heat_capacity_that_carries_half_the_heat": 1.4}, "frequency_below_which_heat_is_carried_cm-1": {"50%": 42, "90%": 99}, "percent_of_heat_by_frequency_cm-1": {"0 to 20": 15, "20 to 40": 32, "40 to 60": 20, "60 to 80": 14, "80 to 100": 9, "100 to 120": 4, "120 to 140": 3, "over 140": 3}, "percent_of_heat_by_branch": {"1": 24, "2": 21, "3": 26, "4": 5, "5": 4, "6": 4, "7 to 30": 17}, "modes_that_carry_the_most_heat": [{"branch": 3, "at": "q = (1/15, 0, 0)", "equivalent_wavevectors": 2, "frequency_cm-1": 22, "speed_km_per_s": 4.3, "lifetime_ps": 40, "percent_of_heat": 3.2}, {"branch": 3, "at": "q = (0, 0, 1/9)", "equivalent_wavevectors": 2, "frequency_cm-1": 18, "speed_km_per_s": 3.7, "lifetime_ps": 54, "percent_of_heat": 2.9}, {"branch": 1, "at": "q = (1/15, 0, 1/9)", "equivalent_wavevectors": 4, "frequency_cm-1": 15, "speed_km_per_s": 2.2, "lifetime_ps": 62, "percent_of_heat": 2.2}, {"branch": 2, "at": "q = (1/15, 1/3, 1/9)", "equivalent_wavevectors": 8, "frequency_cm-1": 22, "speed_km_per_s": 2.3, "lifetime_ps": 26, "percent_of_heat": 2.1}, {"branch": 3, "at": "q = (1/15, 0, 1/9)", "equivalent_wavevectors": 4, "frequency_cm-1": 30, "speed_km_per_s": 4.4, "lifetime_ps": 14, "percent_of_heat": 2.1}, {"branch": 3, "at": "q = (0, 1/3, 1/9)", "equivalent_wavevectors": 4, "frequency_cm-1": 30, "speed_km_per_s": 3.5, "lifetime_ps": 18, "percent_of_heat": 2.1}, {"branch": 3, "at": "q = (0, 1/3, 0)", "equivalent_wavevectors": 2, "frequency_cm-1": 25, "speed_km_per_s": 3.8, "lifetime_ps": 23, "percent_of_heat": 2.0}, {"branch": 2, "at": "q = (1/15, 1/3, 0)", "equivalent_wavevectors": 4, "frequency_cm-1": 20, "speed_km_per_s": 2.3, "lifetime_ps": 32, "percent_of_heat": 1.6}], "heat_capacity_weighted_anharmonic_linewidth_percent_of_frequency": 2.7, "cubic_forces_at_classical_thermal_displacements_percent_of_harmonic": 26, "four_phonon_percent_of_heat_carrying_phonons_scattering": 10, "tunnelling_percent_of_conductivity": 10}, "ground_state": {"method": "r²SCAN+rVV10", "program": "dft", "energy_above_hull_meV_per_atom": 5, "magnetic_order": "none"}, "notes_on_the_results": {"notes": ["The conductivity would be 11% higher without four-phonon scattering, and 1% lower in the relaxation-time approximation.", "Our own correction for the longest sound waves, which phono3py's mesh samples poorly, gives 10% of the conductivity.", "The grains' walls are taken to scatter every phonon. The conductivity in grains includes 0.14 W/(m K) of tunnelling, which was calculated again with the walls' scattering added to the modes' widths. The values by axis within one grain include tunnelling.", "Tunnelling isn't calculated again for the mean values without four-phonon scattering and with one isotope of each element, but is held at 0.13 W/(m K).", "By the fitted force constants, the lowest optical mode at Γ is 56 cm⁻¹, moving the atoms mostly along b, with 42% of its kinetic energy on Sr (26% on Sr2 and 16% on Sr1), 41% on Sb and 15% on As; and the lowest mode of the waves that double the cell, at the zone-boundary point q = (1, 0, 0) ≡ (0, 1, 0), is 34 cm⁻¹, moving the atoms mostly along c, with 46% of its kinetic energy on Sb and 38% on Sr (30% on Sr1). Under 40 cm⁻¹ the fit can be off by tens of cm⁻¹, and can hide a weak instability. A mode can be low because its atoms are heavy, so these shares needn't show which atom is held most loosely.", "A separate calculation of its harmonic spectrum, by frozen waves, found no imaginary mode at its own wavevectors."]}, "run_times": {"this_property": ["Drawing of randomly displaced supercells: 2 s on 4 vCPUs (AMD EPYC).", "r²SCAN+rVV10 single point, 146 runs: from 8 s (40 atoms, 4 k-points) to 25 s (50 atoms, 2×2×2 k-mesh) on 16 vCPUs (AMD EPYC), summing to 33 min.", "r²SCAN DFPT permittivity and Born charges with their ground state (10 atoms, 80 k-points, further k-points of its own for the field's response): 62 s on 16 vCPUs (AMD EPYC).", "phono3py and FourPhonon, phonon Boltzmann transport with three-phonon scattering and randomly sampled four-phonon processes, after a fit of force constants to given forces (10 atoms, 810 three-phonon q-points): 2.9 min on 16 vCPUs (AMD EPYC).", "Together these used 9.9 vCPU-hours."]}}